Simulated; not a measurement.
{"formula": "W6Mn6C", "space_group": "Fd-3m", "property": "altermagnetism and spin splitting", "method": {"name": "r²SCAN", "program": "The DFT code and BoltzTraP2 26.3.1", "known_error": "Its classing of a given order agreed with a second analysis for all 137 antiferromagnets in our tests, and r²SCAN overstated the largest splitting by 40% in the one metal that we set against photoemission (Yang et al., arXiv:2405.12575)."}, "notes": ["In the calculated order, spins are opposed in 2/3 of the Mn2–Mn2 pairs at 2.53 Å. An element's sites are numbered as they come in the structure. The real crystal's pattern can be another.", "The remaining notes are on the crystal's structure and ground state.", "r²SCAN can give a metal moments that are too large, or that the real one lacks, and can choose the wrong order."], "caution": "The crystal's structure or ground state is in some doubt; see the notes after the results.", "values": {"is_altermagnet": true, "largest_spin_moment_within_a_sphere_μB": 2.51, "wave_type": "d", "mean_splitting_in_the_top_1_eV_of_filled_states_eV": 0.057, "mean_splitting_in_the_bottom_1_eV_of_empty_states_eV": 0.045, "largest_splitting_in_those_filled_states_eV": 0.351, "largest_spin_polarisation_of_a_current_percent": 17, "is_clearly_below_other_sorts_of_order": null, "best_other_order_less_best_altermagnet_meV_per_magnetic_atom": 11}, "structure": {"origin_choice": 2, "cell": {"a": 11.048}, "sites": [["W", "48f", 0.4291, 0.125, 0.125], ["Mn", "16c", 0, 0, 0], ["Mn", "32e", 0.2059, 0.2059, 0.2059], ["C", "8b", 0.375, 0.375, 0.375]], "relaxed_in": "r²SCAN", "starting_structure": "a guess, made by putting other elements into another crystal's structure, and relaxing or resizing it with learned potentials"}, "ground_state": {"method": "r²SCAN", "program": "dft", "energy_above_hull_meV_per_atom": 88, "magnetic_order": "antiferromagnetic"}, "notes_on_the_results": {"notes": ["It is an altermagnet, of d-wave type. No translation or inversion takes one spin's atoms to the other's, but a fourfold screw rotation does. So the two spins' bands are split, with a sign that changes across two surfaces through Γ. Of the orders that were searched, the best that isn't an altermagnet lies 11 meV per magnetic atom higher. That compares the best order of each sort on the structure and k-points of the search's rougher runs, and so leaves out what each gains by relaxing. An order that alternates from cell to cell is no altermagnet. For each of the 3 distinct ways to double the cell, the one that is most like this order was also run, with no atom moved from this order's own relaxed structure. The lowest of those, which alternates across the (111) planes, lies 34 meV per magnetic atom higher. The energy that is given for the best other order counts the lowest of the doubled cells too.", "The splittings leave out spin–orbit coupling, and are between each band and the same band of the other spin at its k-point. A mean splitting is over a mesh of 251 k-points that is skewed to keep off the planes where symmetry allows no splitting. The largest splitting found in the top 1 eV of the filled states is 0.35 eV, between −0.65 and −0.30 eV from the Fermi level, at a point near k = (0.83, 0.3, 0.3). Bands are paired in order of energy, which understates a splitting where they cross. By BoltzTraP2, at 300 K and with one relaxation time for both spins, a current is polarised by up to 17%, one way along [1 0 1] and the other way along [1 0 −1]. Here k is in the reciprocal axes of the conventional cell.", "The remaining notes are on the crystal's structure and ground state.", "In its magnetic order, a distortion strains the crystal by up to 0.3% and shifts atoms by up to 0.02 Å, which is averaged out in the structure that is given."]}, "run_times": {"this_property": ["r²SCAN single point with band energies (26 atoms, 7×7×7 k-mesh, bands at 125 k-points, spin-polarised): 2.4 min on 16 vCPUs (Intel Xeon).", "BoltzTraP2, band interpolation and Boltzmann transport for one spin (26 atoms, 14 bands, 110 irreducible k-points): 2 s on 16 vCPUs (Intel Xeon).", "r²SCAN single point, 4 runs (spin-polarised): from 24 s (26 atoms, 128 k-points) to 4.4 min (52 atoms, 64 k-points) on 16 vCPUs, summing to 8.7 min.", "Together these used 3.0 vCPU-hours."]}}